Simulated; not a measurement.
{"formula": "MgTiO3", "space_group": "R-3", "property": "relaxed structure and ground state", "method": {"name": "HSEsol", "program": "dft", "in_general": "The crystal is relaxed with density functional theory in a plane-wave PAW code, using HSEsol, a hybrid of PBEsol with a quarter of exact exchange at short range, with spin. DFT starts from a learned potential's guess (PET-MAD or PET-OMat) where that lies near the starting structure, and from the starting structure too where the guess goes far. A few collinear magnetic orders are tried wherever a moment survives, and the relaxation keeps the starting symmetry unless such an order lowers it. All this is at 0 K, for perfectly ordered crystals, without zero-point energy, spin–orbit coupling, a Hubbard U or long-range dispersion forces. Here r²SCAN relaxes each crystal first and searches its magnetic orders. HSEsol then relaxes it again on a coarser k-mesh, and its energy is corrected to the usual mesh by the change that r²SCAN shows between the two. In HSE06, where we tested it, that leaves an error of about 2 meV per atom in an insulator, and up to 20 in a metal. Where both functionals give a crystal no moments and a gap of over 0.15 eV, and r²SCAN shows that the coarser mesh displaces its structure, that is corrected in the same way.", "caveats": ["HSEsol keeps HSE06's screening length, which HSE06's authors chose partly by its agreement with 13 solids' measured band gaps, and this crystal may have been among them."]}, "values": {"volume_Å3_per_atom": 9.97, "density_g_per_cm3": 4.0, "formation_energy_eV_per_atom": -3.185, "band_gap_eV": 5.4, "least_direct_gap_eV": 5.42, "magnetic_order": "none"}, "structure": {"cell": {"a": 5.012, "c": 13.755}, "sites": [["Mg", "6c", 0, 0, 0.1447], ["Ti", "6c", 0, 0, 0.355], ["O", "18f", 0.0181, 0.3731, 0.9204]], "relaxed_in": "HSEsol", "starting_structure": "a measured one from the Crystallography Open Database", "before_relaxation": {"space_group": "R-3", "cell": {"a": 5.054, "c": 13.898}, "sites": [["Mg", "6c", 0, 0, 0.1444], ["Ti", "6c", 0, 0, 0.355], ["O", "18f", 0.0174, 0.3726, 0.9203]]}}, "measured": ["Measured at an unlisted temperature: a = 5.054 Å and c = 13.898 Å (Yamanaka, American Mineralogist, 2005; COD 9003758). The relaxed volume is 2.7% smaller. In the measured cell, the relaxed fractional coordinates put every atom within 0.01 Å of its measured place."], "notes_on_the_results": {"notes": ["Relaxed MgTiO₃: space group R-3, 10 atoms in the primitive cell, 9.97 Å³ per atom, 4.00 g/cm³", "Neighbours: Mg has 6 O (3 at 2.03 and 3 at 2.14 Å) [MgO₆ octahedron, angles 76 to 102°]. Ti has 6 O (3 at 1.85 and 3 at 2.07 Å) [TiO₆ octahedron, uneven bonds, angles 80 to 103°]. O has 2 Ti at 1.85 and 2.07 Å and 2 Mg at 2.03 and 2.14 Å. The shortest Mg–Ti distance is 2.89 Å, Ti–Ti 2.95 Å and Mg–Mg 2.96 Å.", "Formation energy: −3.185 eV per atom, from hcp Mg (space group P6_3/mmc), ω-Ti (space group P6/mmm, ferrimagnetic in the lowest state that our search found in HSEsol, unlike the real metal; HSEsol puts this form 27 meV per atom lower than hcp Ti) and O₂ molecules.", "Magnetism: no moments.", "r²SCAN had relaxed the crystal to 10.23 Å³ per atom.", "Band gap (HSEsol): 5.40 eV, indirect, from Γ to a point near k = (0.17, 0.33, 0.46). The least direct gap is 5.42 eV, at a point near k = (0.02, 0.43, 0.33). On this structure r²SCAN's gap is 4.18 eV, from a point near k = (0.43, −0.42, 0.36) to a point near k = (0.17, 0.33, 0.46), and its least direct gap is 4.19 eV. Here k is in the reciprocal axes of the conventional cell."]}, "run_times": {"this_calculation": ["r²SCAN single point, 4 runs (10 atoms): from 2 s (3×3×3 k-mesh) to 23 s (98 k-points, spin-polarised) on 4 vCPUs (Intel Xeon), summing to 38 s.", "r²SCAN relaxation (10 atoms, 98 k-points, 6 steps): 11 s on 4 vCPUs (Intel Xeon).", "HSEsol relaxation (10 atoms, 3×3×3 k-mesh, 7 steps): 33 s on 16 vCPUs (Intel Xeon).", "r²SCAN single point with band energies, 3 runs (10 atoms, 98 k-points): from 5 s (bands at 30 k-points) to 8 s (bands at 62 k-points) on 4 vCPUs (Intel Xeon), summing to 20 s.", "HSEsol single point with band energies (10 atoms, 4×4×4 k-mesh, bands at 3 k-points): 2.0 min on 16 vCPUs (Intel Xeon).", "Together these used 45 vCPU-minutes."]}}